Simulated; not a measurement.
{"material": "Ir(111) on WSi₂(001) (molybdenum disilicide structure)", "family": "metal films on ceramics with which they would react", "design": {"metal": "Ir(111)", "substrate": "WSi2(001)"}, "interface": "Ir(111) on WSi₂(001) (molybdenum disilicide structure)", "metal_structure": "fcc", "model": "A clean film on a clean face, at 0 K. It is strained to a common cell with at least six of its atoms to a layer, and never to a smaller one or a multiple of that, even where the two lattices match, so it usually meets the face at many different sites. The work of adhesion is the work to part them, or twice the metal's surface energy if that is less. The contact angle follows from it by the Young–Dupré equation.", "method": "r²SCAN+rVV10 with PAW at 450 eV, in the DFT code. The learned potential PET-MAD searched for the face's reconstruction and the film's placing, and DFT relaxed the lowest that it found, with the ceramic's lower half held and the film's outer layers rigid. There is no dipole correction. Each material's crystal and surface energy, and an insulator's band edges, were calculated once beforehand, and aren't among this design's timed runs.", "check_against_measurements": {"summary": "This method failed its check. On 45 pairs that would react, changes in the work of adhesion were 1.3 J/m² from those of liquid drops, mostly read at second hand, where 0.45 was allowed and predicting none gives 0.94. Under half of the large changes had the right sign. The drops' works were divided by 0.78, for temperature. A real drop lies on the products of its reaction, while this film lies on the unreacted crystal. The angle was not scored, and the height and any barrier are unchecked.", "properties": {}}, "work_of_adhesion_J_per_m2": 5.0, "work_to_part_J_per_m2": 5.0, "work_to_part_before_sides_relax_J_per_m2": 5.45, "work_to_part_by_PET_MAD_J_per_m2": 3.95, "given_back_as_sides_relax_J_per_m2": {"film": 0.39, "ceramic": 0.05}, "contact_angle_degrees": 44, "metal_surface_energy_J_per_m2": 2.91, "ceramic_surface_energy_mean_of_both_faces_J_per_m2": 2.97, "first_layer_above_highest_ceramic_atom_angstrom": 1.82, "first_layer_to_nearest_ceramic_atom": {"Ir–Si": {"least_angstrom": 2.28, "mean_angstrom": 2.34, "film_atoms": 11, "film_atoms_near_the_least": 11, "near_means_within_angstrom": 0.35}, "Ir–W": {"least_angstrom": 3.2, "mean_angstrom": 3.39, "film_atoms": 11, "film_atoms_near_the_least": 7, "near_means_within_angstrom": 0.35}}, "in_the_top_angstrom_of_a_cell_of_the_bare_face": "1 Si", "area_angstrom2": 71.9, "film_principal_strains": [0.064, -0.0347], "angle_as_laid_between_film_shortest_in_plane_bond_and_face_shortest_repeat_degrees": 12.5, "k_mesh": [6, 2, 1], "crystals": ["WSi₂ is indexed in I4/mmm, with a = 3.205 Å, c = 7.796 Å, as DFT relaxed it. It started from the Crystallography Open Database's entry 1532195, which PET-MAD relaxed first."], "structure_relaxed_by_PET_MAD": {"cell_angstrom": [[3.205, 3.205, 0.0], [-12.822, 9.616, 0.0], [0.0, 0.0, 29.834]], "elements": ["Si", "Si", "Si", "Si", "Si", "Si", "Si", "W", "W", "W", "W", "W", "W", "W", "Si", "Si", "Si", "Si", "Si", "Si", "Si", "Si", "Si", "Si", "Si", "Si", "Si", "Si", "W", "W", "W", "W", "W", "W", "W", "Si", "Si", "Si", "Si", "Si", "Si", "Si", "Si", "Si", "Si", "Si", "Si", "Si", "Si", "W", "W", "W", "W", "W", "W", "W", "Si", "Si", "Si", "Si", "Si", "Si", "Si", "Ir", "Ir", "Ir", "Ir", "Ir", "Ir", "Ir", "Ir", "Ir", "Ir", "Ir", "Ir", "Ir", "Ir", "Ir", "Ir", "Ir", "Ir", "Ir", "Ir", "Ir", "Ir", "Ir", "Ir", "Ir", "Ir", "Ir", "Ir", "Ir", "Ir", "Ir", "Ir", "Ir", "Ir", "Ir", "Ir", "Ir", "Ir", "Ir", "Ir", "Ir", "Ir", "Ir", "Ir"], "positions_angstrom": [[-8.014, 11.219, 5.5], [-4.808, 8.013, 5.5], [-8.014, 8.013, 5.5], [-1.603, 4.808, 5.5], [-4.808, 4.808, 5.5], [1.602, 1.603, 5.5], [-1.603, 1.603, 5.5], [-9.616, 9.616, 6.761], [-6.411, 6.411, 6.761], [-6.411, 9.616, 6.761], [-3.206, 3.206, 6.761], [-3.206, 6.411, 6.761], [-0.0, 0.0, 6.761], [-0.0, 3.206, 6.761], [-8.014, 11.219, 8.028], [-4.808, 8.014, 8.028], [-8.014, 8.014, 8.028], [-1.603, 4.808, 8.028], [-4.808, 4.808, 8.028], [1.603, 1.603, 8.028], [-1.603, 1.603, 8.028], [-9.616, 9.616, 9.328], [-6.411, 6.411, 9.328], [-6.411, 9.616, 9.328], [-3.205, 3.206, 9.328], [-3.205, 6.411, 9.328], [-0.0, 0.0, 9.328], [-0.0, 3.206, 9.328], [-8.014, 11.219, 10.631], [-4.808, 8.014, 10.631], [-8.014, 8.014, 10.631], [-1.603, 4.808, 10.631], [-4.808, 4.808, 10.631], [1.603, 1.603, 10.631], [-1.603, 1.603, 10.631], [-9.61, 9.615, 11.932], [-6.415, 6.41, 11.941], [-6.41, 9.62, 11.933], [-3.198, 3.211, 11.932], [-3.2, 6.406, 11.934], [0.001, -0.006, 11.94], [-0.003, 3.208, 11.934], [-8.009, 11.224, 13.267], [-4.805, 8.0, 13.252], [-8.007, 8.014, 13.268], [-1.587, 4.82, 13.265], [-4.816, 4.819, 13.256], [1.591, 1.604, 13.25], [-1.589, 1.591, 13.254], [-9.613, 9.63, 14.506], [-6.426, 6.408, 14.529], [-6.399, 9.619, 14.51], [-3.181, 3.226, 14.497], [-3.197, 6.405, 14.517], [3.204, 3.19, 14.527], [-0.007, 3.213, 14.516], [-7.945, 11.084, 15.853], [-4.847, 7.976, 15.766], [-8.153, 8.083, 15.852], [-1.616, 4.797, 15.86], [-4.777, 4.715, 15.789], [1.572, 1.558, 15.766], [-1.684, 1.62, 15.784], [-1.523, 9.026, 17.806], [-2.163, 6.422, 17.58], [-3.421, 10.926, 17.551], [-4.104, 8.396, 17.878], [-8.868, 9.876, 17.66], [-6.16, 10.374, 17.661], [-10.849, 11.934, 17.876], [-8.317, 12.614, 17.554], [-12.818, 13.872, 17.573], [-10.221, 14.515, 17.813], [-12.316, 16.543, 17.685], [-3.586, 6.872, 19.999], [-0.982, 7.46, 19.95], [-5.675, 8.941, 19.963], [-3.038, 9.542, 20.003], [-7.695, 10.962, 19.926], [-5.078, 11.551, 19.927], [-9.706, 13.002, 20.004], [-7.099, 13.57, 19.962], [-11.786, 15.059, 19.951], [-12.373, 12.457, 19.998], [-14.395, 14.468, 19.933], [-2.512, 7.992, 22.12], [-3.095, 5.369, 22.12], [-4.552, 10.032, 22.12], [-5.135, 7.409, 22.12], [-6.592, 12.072, 22.12], [-7.175, 9.449, 22.12], [-8.632, 14.112, 22.12], [-9.215, 11.489, 22.12], [-10.672, 16.151, 22.12], [-11.255, 13.529, 22.12], [-13.294, 15.568, 22.12], [-1.444, 9.06, 24.334], [-2.027, 6.438, 24.334], [-3.484, 11.1, 24.334], [-4.067, 8.478, 24.334], [-8.729, 9.935, 24.334], [-6.106, 10.518, 24.334], [-10.769, 11.974, 24.334], [-8.146, 12.557, 24.334], [-12.809, 14.014, 24.334], [-10.186, 14.597, 24.334], [-12.226, 16.637, 24.334]]}, "structure_relaxed_by_DFT": {"cell_angstrom": [[3.205, 3.205, 0.0], [-12.822, 9.616, 0.0], [0.0, 0.0, 29.834]], "elements": ["Si", "Si", "Si", "Si", "Si", "Si", "Si", "W", "W", "W", "W", "W", "W", "W", "Si", "Si", "Si", "Si", "Si", "Si", "Si", "Si", "Si", "Si", "Si", "Si", "Si", "Si", "W", "W", "W", "W", "W", "W", "W", "Si", "Si", "Si", "Si", "Si", "Si", "Si", "Si", "Si", "Si", "Si", "Si", "Si", "Si", "W", "W", "W", "W", "W", "W", "W", "Si", "Si", "Si", "Si", "Si", "Si", "Si", "Ir", "Ir", "Ir", "Ir", "Ir", "Ir", "Ir", "Ir", "Ir", "Ir", "Ir", "Ir", "Ir", "Ir", "Ir", "Ir", "Ir", "Ir", "Ir", "Ir", "Ir", "Ir", "Ir", "Ir", "Ir", "Ir", "Ir", "Ir", "Ir", "Ir", "Ir", "Ir", "Ir", "Ir", "Ir", "Ir", "Ir", "Ir", "Ir", "Ir", "Ir", "Ir", "Ir", "Ir"], "positions_angstrom": [[-8.014, 11.219, 5.5], [-4.808, 8.013, 5.5], [-8.014, 8.013, 5.5], [-1.603, 4.808, 5.5], [-4.808, 4.808, 5.5], [1.602, 1.603, 5.5], [-1.603, 1.603, 5.5], [-9.616, 9.616, 6.761], [-6.411, 6.411, 6.761], [-6.411, 9.616, 6.761], [-3.206, 3.206, 6.761], [-3.206, 6.411, 6.761], [-0.0, 0.0, 6.761], [-0.0, 3.206, 6.761], [-8.014, 11.219, 8.028], [-4.808, 8.014, 8.028], [-8.014, 8.014, 8.028], [-1.603, 4.808, 8.028], [-4.808, 4.808, 8.028], [1.603, 1.603, 8.028], [-1.603, 1.603, 8.028], [-9.616, 9.616, 9.328], [-6.411, 6.411, 9.328], [-6.411, 9.616, 9.328], [-3.205, 3.206, 9.328], [-3.205, 6.411, 9.328], [0.0, 0.0, 9.328], [0.0, 3.206, 9.328], [-8.014, 11.219, 10.631], [-4.808, 8.014, 10.631], [-8.014, 8.014, 10.631], [-1.603, 4.808, 10.631], [-4.808, 4.808, 10.631], [1.603, 1.603, 10.631], [-1.603, 1.603, 10.631], [-9.613, 9.612, 11.931], [-6.419, 6.413, 11.939], [-6.416, 9.62, 11.931], [-3.203, 3.209, 11.933], [-3.199, 6.405, 11.936], [0.003, -0.008, 11.939], [-0.006, 3.212, 11.936], [-8.018, 11.22, 13.252], [-4.807, 7.999, 13.232], [-8.013, 8.008, 13.252], [-1.597, 4.814, 13.256], [-4.823, 4.824, 13.24], [1.587, 1.606, 13.232], [-1.586, 1.588, 13.239], [-9.618, 9.624, 14.497], [-6.432, 6.414, 14.526], [-6.405, 9.615, 14.498], [-3.19, 3.22, 14.494], [-3.2, 6.412, 14.516], [3.209, 3.186, 14.525], [-0.0, 3.212, 14.516], [-7.956, 11.071, 15.83], [-4.859, 7.984, 15.739], [-8.167, 8.073, 15.828], [-1.636, 4.781, 15.848], [-4.79, 4.73, 15.759], [1.575, 1.552, 15.739], [-1.677, 1.618, 15.757], [-1.504, 8.98, 17.797], [-2.182, 6.422, 17.555], [-3.416, 10.906, 17.504], [-4.111, 8.385, 17.855], [-8.889, 9.868, 17.646], [-6.168, 10.354, 17.646], [-10.86, 11.928, 17.853], [-8.34, 12.622, 17.502], [-12.82, 13.856, 17.55], [-10.267, 14.537, 17.803], [-12.332, 16.527, 17.679], [-3.576, 6.869, 19.967], [-0.979, 7.462, 19.929], [-5.671, 8.941, 19.94], [-3.034, 9.545, 19.957], [-7.694, 10.971, 19.878], [-5.066, 11.549, 19.878], [-9.696, 13.002, 19.957], [-7.095, 13.571, 19.939], [-11.782, 15.06, 19.931], [-12.373, 12.461, 19.967], [-14.39, 14.468, 19.892], [-2.505, 7.998, 22.082], [-3.088, 5.375, 22.082], [-4.545, 10.038, 22.082], [-5.128, 7.415, 22.082], [-6.585, 12.077, 22.082], [-7.168, 9.455, 22.082], [-8.624, 14.117, 22.082], [-9.207, 11.494, 22.082], [-10.664, 16.157, 22.082], [-11.247, 13.534, 22.082], [-13.287, 15.574, 22.082], [-1.437, 9.066, 24.295], [-2.019, 6.443, 24.295], [-3.476, 11.106, 24.295], [-4.059, 8.483, 24.295], [-8.722, 9.94, 24.295], [-6.099, 10.523, 24.295], [-10.761, 11.98, 24.295], [-8.139, 12.563, 24.295], [-12.801, 14.02, 24.295], [-10.179, 14.603, 24.295], [-12.218, 16.642, 24.295]]}, "notes_on_the_results": {"warnings": ["By PET-MAD's energies of known phases, these two would react, by 0.43 eV an atom. This is their contact before any new phase has grown."]}, "run_times": ["search of a film's placings with PET-MAD (107 atoms): 74 s on 16 vCPUs (Intel Xeon).", "r²SCAN+rVV10 relaxation of a slab, 5 runs (44 to 107 atoms): 64 to 330 s each on 16 vCPUs (AMD EPYC, Intel Xeon)."]}